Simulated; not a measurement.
{"material": "amorphous Al₀.₈Sc₀.₂O₁.₅ on monolayer WSe₂", "family": "amorphous insulators on monolayer channels", "design": {"channel": "WSe2", "host": "Al", "guest": "Sc", "share": 0.2, "nitrogen": 0}, "what": "one cell of amorphous Al₀.₈Sc₀.₂O₁.₅", "formula": "Al40Sc10O75", "method": "Quenched from the melt with the learned potential PET-MAD, which also gave the vibrations, and relaxed with its cell in r²SCAN (our DFT code). The gap with vibrations is from one snapshot, so its difference from the gap at rest is noisy. A gap is at Γ. It passes over one filled level for every 20 anions, and up to as many empty ones that are spread over fewer than ten atoms. Our DFT code is version 0.2.0, and VASP is version 6.6.1, in our patched build r10. PET-MAD gives forces in two ways, as the gradient of its energy and by a quicker direct prediction, which needn't agree with it. This cell was quenched with the gradient, and the glasses in the method's own check against measurements with the direct forces. The optical permittivity is from r²SCAN in VASP.", "check_against_measurements": {"summary": "This method failed its check, against 20 barriers for holes by photoemission on MoS₂ and WS₂ of one or more layers. A change of insulator was 1.31 eV off (root mean square), where 0.5 was allowed and predicting no change gives 1.28. The values were 1.0 eV off, and the worst, one each of TiO₂ and ZnO, 2.5 eV. Three changes of channel on silica were 0.95 eV off, against 0.57. Six conduction edges by internal photoemission were from 0.4 eV too low to 1.4 eV too high. These figures are from before hydrogen was tethered to the anions in the melt. The channel's gap, which the barrier for electrons subtracts, is unchecked, as are the density, the permittivity and the bonds.", "properties": {}}, "caveats": ["By our own rule, a cell is partly crystallised if its cations' strongest Bragg peak is over half a perfect crystal's. Glassy ones have 0.15 to 0.4 of it, and some lie between.", "The hybrid's gaps of these glasses can miss those of real films by about 2 eV either way. Silica's is 9.9 eV against a measured 8.9 (Afanas'ev and Stesmans, 2000)."], "quench_ps": 14.1, "partly_crystallised": false, "density_g_cm3": 3.173, "optical_permittivity_zz": 2.999, "gap_ev": {"r2scan": 4.435, "hse06": 5.501, "dielectric_dependent_pbe0": 7.074, "dielectric_dependent_pbe0_with_vibrations": 6.792}, "cations": {"Al": {"anions_around": 4.525, "median_bond_angstrom": 1.809}, "Sc": {"anions_around": 6.2, "median_bond_angstrom": 2.125}}, "largest_force_left_ev_angstrom": 0.046, "structure_from_learned_potential": {"lattice_angstrom": [[11.27, 0.0, 0.0], [0.0, 11.27, 0.0], [0.0, 0.0, 11.27]], "sites_fractional": [["Al", 0.5808, 0.8924, 0.3083], ["O", 0.8472, 0.4315, 0.1194], ["O", 0.6766, 0.5868, 0.6376], ["O", 0.1316, 0.6919, 0.1255], ["Al", 0.5964, 0.523, 0.9509], ["O", 0.7076, 0.8105, 0.2897], ["O", 0.0845, 0.921, 0.7315], ["Al", 0.5552, 0.4891, 0.6076], ["O", 0.9384, 0.247, 0.5818], ["Sc", 0.8234, 0.1163, 0.5985], ["Al", 0.9807, 0.7531, 0.4979], ["O", 0.8536, 0.7449, 0.5964], ["O", 0.4376, 0.1904, 0.5578], ["Al", 0.5567, 0.3518, 0.3571], ["O", 0.2302, 0.2882, 0.372], ["Al", 0.63, 0.7226, 0.1675], ["O", 0.4721, 0.2065, 0.8293], ["O", 0.2873, 0.5383, 0.4319], ["O", 0.242, 0.5596, 0.9201], ["O", 0.7164, 0.8231, 0.0693], ["O", 0.9652, 0.4136, 0.8672], ["Al", 0.1527, 0.3392, 0.0388], ["O", 0.9444, 0.8383, 0.3738], ["Sc", 0.4454, 0.5963, 0.3401], ["O", 0.6009, 0.3582, 0.6865], ["Al", 0.103, 0.9822, 0.8939], ["O", 0.0343, 0.1288, 0.8476], ["O", 0.8645, 0.9806, 0.2222], ["Al", 0.5303, 0.2138, 0.6824], ["O", 0.8948, 0.6293, 0.9833], ["Al", 0.9824, 0.3793, 0.1906], ["Al", 0.5126, 0.0759, 0.9406], ["O", 0.6848, 0.385, 0.269], ["Al", 0.3967, 0.4544, 0.1261], ["Al", 0.8592, 0.8015, 0.2451], ["O", 0.5713, 0.8163, 0.6671], ["Al", 0.3799, 0.8564, 0.1084], ["Al", 0.3219, 0.6041, 0.5675], ["O", 0.912, 0.912, 0.9146], ["O", 0.4826, 0.9683, 0.8312], ["Al", 0.4612, 0.8491, 0.5589], ["Al", 0.9863, 0.1024, 0.1424], ["Al", 0.9889, 0.6263, 0.1179], ["O", 0.2464, 0.0552, 0.8394], ["O", 0.2415, 0.8915, 0.1891], ["Al", 0.108, 0.8509, 0.088], ["O", 0.1151, 0.8131, 0.5534], ["Al", 0.1683, 0.1959, 0.7886], ["O", 0.2431, 0.2828, 0.9163], ["Al", 0.781, 0.3405, 0.3843], ["O", 0.2138, 0.615, 0.6787], ["O", 0.4913, 0.801, 0.2132], ["O", 0.6012, 0.0325, 0.2379], ["O", 0.6321, 0.0989, 0.6426], ["Sc", 0.9112, 0.8312, 0.7472], ["O", 0.5244, 0.4682, 0.4601], ["Al", 0.4004, 0.2867, 0.9468], ["O", 0.4387, 0.4097, 0.2666], ["Al", 0.866, 0.475, 0.9678], ["O", 0.3031, 0.7986, 0.7548], ["O", 0.3682, 0.7455, 0.9993], ["O", 0.4869, 0.2083, 0.3141], ["Al", 0.9159, 0.9988, 0.373], ["O", 0.75, 0.7766, 0.8264], ["Al", 0.1842, 0.4353, 0.3918], ["O", 0.7744, 0.055, 0.4356], ["Al", 0.116, 0.9753, 0.5792], ["Al", 0.2049, 0.0198, 0.2799], ["O", 0.4083, 0.7175, 0.4948], ["O", 0.0823, 0.3914, 0.5001], ["O", 0.2253, 0.0235, 0.4393], ["O", 0.4263, 0.5468, 0.671], ["O", 0.6104, 0.6067, 0.2794], ["O", 0.0517, 0.0772, 0.2942], ["O", 0.9512, 0.798, 0.1138], ["O", 0.0638, 0.4705, 0.0724], ["O", 0.3642, 0.9627, 0.6198], ["O", 0.9827, 0.6012, 0.5017], ["O", 0.4536, 0.9862, 0.0653], ["O", 0.8607, 0.6327, 0.228], ["O", 0.4824, 0.1976, 0.0501], ["Sc", 0.733, 0.0066, 0.1065], ["Al", 0.338, 0.2685, 0.2663], ["O", 0.6713, 0.0494, 0.9275], ["Sc", 0.0726, 0.2132, 0.4699], ["Al", 0.9577, 0.3302, 0.7193], ["Al", 0.7362, 0.5225, 0.2058], ["O", 0.5497, 0.6294, 0.8494], ["O", 0.0805, 0.0099, 0.0617], ["O", 0.8239, 0.9936, 0.7225], ["Sc", 0.6507, 0.9535, 0.7637], ["Sc", 0.1041, 0.5222, 0.8026], ["O", 0.1825, 0.1316, 0.6245], ["O", 0.9859, 0.0346, 0.5148], ["O", 0.924, 0.3102, 0.3317], ["O", 0.5229, 0.9357, 0.4431], ["O", 0.666, 0.2699, 0.4581], ["O", 0.3485, 0.5909, 0.1683], ["O", 0.8578, 0.4558, 0.6782], ["O", 0.2875, 0.3427, 0.1256], ["O", 0.8538, 0.1306, 0.0568], ["Al", 0.3403, 0.9479, 0.7783], ["Al", 0.8321, 0.5799, 0.5788], ["O", 0.0265, 0.6888, 0.7738], ["O", 0.7216, 0.447, 0.8955], ["Sc", 0.5988, 0.1071, 0.4446], ["O", 0.8184, 0.2439, 0.7702], ["Al", 0.3177, 0.0946, 0.5472], ["O", 0.6561, 0.5887, 0.0757], ["Al", 0.2569, 0.6471, 0.0519], ["Al", 0.8413, 0.7825, 0.9798], ["Al", 0.9702, 0.469, 0.423], ["Al", 0.7414, 0.3803, 0.7553], ["O", 0.3142, 0.1165, 0.2218], ["O", 0.1569, 0.842, 0.9411], ["O", 0.0641, 0.481, 0.294], ["O", 0.1159, 0.3392, 0.7326], ["O", 0.4674, 0.4322, 0.9859], ["Al", 0.4681, 0.1031, 0.1782], ["O", 0.8139, 0.4778, 0.4502], ["Sc", 0.8616, 0.0973, 0.8823], ["O", 0.0523, 0.252, 0.1245], ["Al", 0.151, 0.7648, 0.7107], ["Al", 0.6425, 0.6986, 0.7427], ["Sc", 0.3676, 0.6493, 0.8241]]}, "structure_after_r2scan": {"lattice_angstrom": [[11.176, -0.072, 0.099], [-0.072, 11.281, 0.011], [0.099, 0.011, 11.329]], "sites_fractional": [["Al", 0.5787, 0.8903, 0.3102], ["O", 0.8481, 0.4338, 0.1193], ["O", 0.6788, 0.5852, 0.6402], ["O", 0.132, 0.6942, 0.122], ["Al", 0.5964, 0.5245, 0.9515], ["O", 0.7071, 0.8123, 0.2855], ["O", 0.0868, 0.9215, 0.7292], ["Al", 0.5554, 0.4888, 0.6081], ["O", 0.9387, 0.245, 0.586], ["Sc", 0.8216, 0.1148, 0.5977], ["Al", 0.9815, 0.7534, 0.4935], ["O", 0.8546, 0.7439, 0.5949], ["O", 0.4381, 0.1916, 0.5597], ["Al", 0.5531, 0.3518, 0.3606], ["O", 0.2292, 0.2866, 0.3732], ["Al", 0.6299, 0.7224, 0.1665], ["O", 0.474, 0.2057, 0.8315], ["O", 0.2881, 0.5369, 0.4339], ["O", 0.2424, 0.5611, 0.9179], ["O", 0.7173, 0.8216, 0.0661], ["O", 0.9655, 0.4122, 0.869], ["Al", 0.1543, 0.3381, 0.0393], ["O", 0.945, 0.839, 0.371], ["Sc", 0.444, 0.5976, 0.3414], ["O", 0.6011, 0.3587, 0.6865], ["Al", 0.0973, 0.9833, 0.8928], ["O", 0.0321, 0.1308, 0.8459], ["O", 0.8653, 0.9818, 0.2212], ["Al", 0.5305, 0.2135, 0.6833], ["O", 0.8965, 0.6289, 0.9823], ["Al", 0.9834, 0.3808, 0.1902], ["Al", 0.5112, 0.0756, 0.9418], ["O", 0.6824, 0.3866, 0.2706], ["Al", 0.3991, 0.4521, 0.1287], ["Al", 0.8608, 0.803, 0.243], ["O", 0.5703, 0.8148, 0.67], ["Al", 0.3799, 0.8548, 0.1096], ["Al", 0.3227, 0.6015, 0.5686], ["O", 0.9182, 0.9128, 0.9103], ["O", 0.4781, 0.9676, 0.8346], ["Al", 0.4597, 0.8483, 0.5633], ["Al", 0.9847, 0.1006, 0.1427], ["Al", 0.9886, 0.6277, 0.115], ["O", 0.2444, 0.0597, 0.8372], ["O", 0.2399, 0.8918, 0.1895], ["Al", 0.1107, 0.8536, 0.0846], ["O", 0.1145, 0.8135, 0.5515], ["Al", 0.1692, 0.1978, 0.7886], ["O", 0.2434, 0.284, 0.916], ["Al", 0.778, 0.3427, 0.3839], ["O", 0.21, 0.6136, 0.6758], ["O", 0.4892, 0.7996, 0.2149], ["O", 0.6, 0.0314, 0.2412], ["O", 0.6309, 0.0977, 0.6433], ["Sc", 0.9123, 0.8334, 0.7427], ["O", 0.523, 0.4687, 0.462], ["Al", 0.4009, 0.2856, 0.9491], ["O", 0.4362, 0.4088, 0.2696], ["Al", 0.8647, 0.4751, 0.9675], ["O", 0.3035, 0.7971, 0.7513], ["O", 0.3688, 0.7449, 0.0008], ["O", 0.4865, 0.2078, 0.3149], ["Al", 0.917, 0.9995, 0.372], ["O", 0.7527, 0.7762, 0.826], ["Al", 0.1853, 0.4342, 0.3912], ["O", 0.775, 0.057, 0.4338], ["Al", 0.1161, 0.9751, 0.5773], ["Al", 0.2042, 0.0186, 0.2819], ["O", 0.4085, 0.7174, 0.4961], ["O", 0.0803, 0.3926, 0.4998], ["O", 0.2274, 0.0218, 0.4399], ["O", 0.4266, 0.5484, 0.6723], ["O", 0.61, 0.608, 0.2797], ["O", 0.0523, 0.0762, 0.294], ["O", 0.9517, 0.8, 0.1102], ["O", 0.0686, 0.4706, 0.0721], ["O", 0.3637, 0.964, 0.6222], ["O", 0.9839, 0.6022, 0.496], ["O", 0.4569, 0.9846, 0.0683], ["O", 0.8611, 0.634, 0.227], ["O", 0.4829, 0.1967, 0.051], ["Sc", 0.731, 0.0034, 0.1059], ["Al", 0.3378, 0.2664, 0.2663], ["O", 0.6706, 0.0473, 0.928], ["Sc", 0.0753, 0.2145, 0.4759], ["Al", 0.9588, 0.329, 0.7219], ["Al", 0.735, 0.5232, 0.2061], ["O", 0.5512, 0.6304, 0.8511], ["O", 0.0799, 0.0112, 0.06], ["O", 0.8223, 0.9941, 0.7232], ["Sc", 0.6473, 0.9535, 0.7646], ["Sc", 0.1027, 0.524, 0.8028], ["O", 0.1812, 0.1329, 0.6225], ["O", 0.9853, 0.0324, 0.5142], ["O", 0.9217, 0.3142, 0.331], ["O", 0.5241, 0.9336, 0.4463], ["O", 0.6626, 0.2702, 0.4587], ["O", 0.3478, 0.5876, 0.1682], ["O", 0.8626, 0.4565, 0.6788], ["O", 0.2893, 0.3387, 0.1254], ["O", 0.8528, 0.1273, 0.056], ["Al", 0.335, 0.9476, 0.7811], ["Al", 0.835, 0.579, 0.5789], ["O", 0.025, 0.6899, 0.7738], ["O", 0.7215, 0.4492, 0.8949], ["Sc", 0.5985, 0.1063, 0.443], ["O", 0.8153, 0.2458, 0.7727], ["Al", 0.3185, 0.0939, 0.5482], ["O", 0.6544, 0.5876, 0.077], ["Al", 0.2579, 0.6424, 0.0526], ["Al", 0.8451, 0.7831, 0.9765], ["Al", 0.9701, 0.4682, 0.4209], ["Al", 0.7412, 0.3827, 0.7552], ["O", 0.3142, 0.1151, 0.2222], ["O", 0.1618, 0.8484, 0.9383], ["O", 0.0681, 0.4794, 0.293], ["O", 0.118, 0.3392, 0.7313], ["O", 0.4686, 0.4311, 0.9875], ["Al", 0.4693, 0.1022, 0.1792], ["O", 0.8127, 0.4772, 0.4526], ["Sc", 0.8584, 0.0998, 0.881], ["O", 0.0498, 0.2519, 0.1245], ["Al", 0.1509, 0.7639, 0.7064], ["Al", 0.6452, 0.6985, 0.7426], ["Sc", 0.3699, 0.6521, 0.8247]]}, "run_times": ["r²SCAN and HSE06 on the channel in our DFT code, 2 runs (3 to 12 atoms): 24 to 45 s each on 16 vCPUs (AMD EPYC, Intel Xeon).", "melt and quench of the film with PET-MAD, 16 runs (152 atoms): 2,308 to 3,425 s each on 4 vCPUs (AMD EPYC).", "relaxation of the sheet on the film with PET-MAD and D3, 16 runs (188 atoms): 581 to 938 s each on 4 vCPUs (AMD EPYC).", "r²SCAN+rVV10 relaxation of the stack in our DFT code, 16 runs (188 atoms): 78 to 265 s each on 16 vCPUs (AMD EPYC, Intel Xeon).", "melt, quench and vibrations of the glass with PET-MAD, on its energy's gradient, 6 runs (125 atoms): 2,497 to 2,616 s each on 4 vCPUs (Intel Xeon).", "r²SCAN relaxation of the glass in our DFT code, 6 runs (125 atoms): 159 to 371 s each on 16 vCPUs (Intel Xeon).", "levels of the glass in our DFT code, once with HSE06 and twice with dielectric-dependent PBE0, 6 runs (125 atoms): 276 to 1,041 s each on 16 vCPUs (Intel Xeon)."]}